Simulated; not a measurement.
{"formula": "Ni3V2O8", "space_group": "Cmce", "property": "the elastic constants, and the bulk, shear and Young's moduli", "method": {"name": "small strains, starting from the crystal as relaxed in RPBE", "program": "our DFT code", "run_in": "RPBE", "as_run": ["Our DFT code strained the relaxed crystal, in RPBE."], "in_general": "The cell is strained slightly along each independent direction, its atoms are relaxed, and the elastic constants are read from the stresses, in the ground state's own method and magnetic order. The moduli are Hill's means for a dense polycrystal at 0 K. They say how a perfect crystal gives at first, and nothing of when it yields or breaks. Our DFT code, VASP or ABINIT gives the forces and stresses, and our own scripts fit the constants to them. Outside our DFT code they also relax the atoms, and they correct VASP's stress for its cutoff."}, "notes": ["Our DFT code strained the relaxed crystal, in RPBE."], "values": {"bulk_modulus_in_GPa": 116, "shear_modulus_in_GPa": 58, "Young's_modulus_in_GPa": 149}, "structure": {"cell": {"a": 6.009, "b": 11.608, "c": 8.358}, "sites": [["Ni", "4a", 0, 0, 0], ["Ni", "8e", 0.25, 0.1304, 0.25], ["V", "8f", 0, 0.1239, 0.6176], ["O", "8f", 0, -0.0013, 0.2447], ["O", "8f", 0, 0.2478, 0.2265], ["O", "16g", 0.2329, 0.1176, 0.4973]], "relaxed_in": "RPBE", "starting_structure": "a measured one from the Crystallography Open Database"}, "notes_on_the_results": {"notes": ["Elastic constants in GPa (atoms relaxed under strains of about 1%, x along a and y in the plane of a and b, averaged over magnetic domains): C₁₁ = 180, C₁₂ = 71.4, C₁₃ = 78.9, C₂₂ = 207, C₂₃ = 81.7, C₃₃ = 196, C₄₄ = 57.5, C₅₅ = 64.8, C₆₆ = 52.1.", "A polycrystal, by Hill's mean: bulk modulus 116 GPa, shear modulus 58.0 GPa, Young's modulus 149 GPa, Poisson's ratio 0.29."]}, "run_times": {"this_calculation": ["Our DFT code, RPBE relaxation in a fixed cell for the elastic constants, 9 runs (26 atoms, 60 k-points, spin-polarised): from 10 s (2 steps) to 37 s (5 steps) on 16 vCPUs, summing to 4.1 min."]}}